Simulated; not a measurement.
{"formula": "Rb2PaCl4F2", "space_group": "C2/m", "property": "effective masses", "method": {"name": "r²SCAN+rVV10 without spin–orbit coupling or phonons, as the bare bands' conductivity masses, averaged over each edge's carriers at 300 K", "program": "The DFT code and BoltzTraP2 26.3.1"}, "notes": ["A carrier's mass is the harmonic mean over directions.", "The distance to the next band is the least at one k-point, among the states within 0.1 eV of the edge.", "A density-of-states mass is that of one band with both spins which would hold as many carriers.", "The moments are held in their order, which a real crystal may have lost at 300 K. Another order, even of nearly the same energy, can halve or double a heavy mass.", "Values are capped at 50 mₑ. A heavier mass is only rough, and the interpolation's noise can make it far too light.", "In reality an actinide's 5f bands are much changed by spin–orbit coupling and by correlation, which are left out, so the figures for any edge that is made of them are only a rough guide.", "Coordinates of k are in the reciprocal axes of the conventional cell.", "The remaining notes are on the crystal's structure and ground state.", "Few compounds of Pa have been made, so a missing competing phase is likelier than usual.", "A partly filled 5f shell has several states in r²SCAN, and a calculation can end in one that is up to 0.1 eV per atom above the lowest, with another gap and another ranking of the magnetic orders.", "r²SCAN puts the filled 5f levels of protactinium too high and the empty ones too low, so the real gap may be much wider than r²SCAN's, as it was by 1.5 to 2 eV in our tests of three dioxides.", "With spin–orbit coupling a gap in r²SCAN+rVV10 is usually too narrow, so it needn't be nearer the real one than the gap without.", "r²SCAN+rVV10 can choose the wrong magnetic order, or give one to a crystal that really has none."], "caution": "Some of these results are doubtful; see the notes after them.", "structure": {"cell": {"a": 11.507, "b": 7.558, "c": 5.594, "beta": 100.09}, "sites": [["Rb", "4i", 0.3358, 0, 0.683], ["Pa", "2a", 0, 0, 0], ["Cl", "8j", 0.1065, 0.2595, 0.789], ["F", "4i", 0.1441, 0, 0.2916]], "relaxed_in": "r²SCAN+rVV10", "starting_structure": "a calculated one from the Alexandria database"}, "values": {"electron_mass_mₑ": 9.4, "electron_masses_by_direction_mₑ": {"along b": 3.3, "at 3° from c": "over 50", "at 3° from the normal to the bc plane": "over 50"}, "electron_density_of_states_mass_mₑ": 10, "effective_density_of_conduction_states_at_300_K_per_cm3": 8.1e+20, "conduction_bottom_at": "zone-boundary point k = (0.5, 0.5, 0)", "distance_to_the_next_conduction_band_of_its_spin_eV": 0.01, "distance_to_the_conduction_bottom_of_the_other_spin_eV": 0.4, "hole_mass_mₑ": "over 50", "hole_masses_by_direction_mₑ": {"along c": "over 50", "along b": "over 50", "normal to the bc plane": "over 50"}, "hole_density_of_states_mass_mₑ": 22, "effective_density_of_valence_states_at_300_K_per_cm3": 2.6e+21, "valence_top_at": "zone-boundary point k = (0.5, 0.5, 0)", "distance_to_the_next_valence_band_of_its_spin_eV": "over 3", "distance_to_the_valence_top_of_the_other_spin_eV": "over 3"}, "ground_state": {"method": "r²SCAN+rVV10", "program": "dft", "energy_above_hull_meV_per_atom": 18, "magnetic_order": "ferromagnetic", "kind_of_order_is_decided_in_this_method": false}, "notes_on_the_results": {"notes": ["Electrons, whose edge lies at the zone-boundary point k = (0.5, 0.5, 0): 3.29 mₑ along b, 67 at 3° from c and 480 at 3° from the normal to the bc plane, with a harmonic mean of 9.35. Their density-of-states mass, that of one band with both spins which would hold as many carriers as all their valleys do, is 10.1 mₑ. At the edge's own wavevector, the next band of its spin lies 0.13 eV higher. Among the states within 0.1 eV of the edge, that vertical distance falls to about 0.01 eV. The other spin's edge lies about 0.40 eV higher.", "Holes, whose edge lies at the zone-boundary point k = (0.5, 0.5, 0): 110 mₑ along c, 1100 along b and 5400 normal to the bc plane, with a harmonic mean of 300. Their density-of-states mass, that of one band with both spins which would hold as many carriers as all their valleys do, is 21.8 mₑ. At the edge's own wavevector, the next band of its spin lies 3.68 eV lower. Among the states within 0.1 eV of the edge, that vertical distance falls to about 3.40 eV. The other spin's edge lies about 3.44 eV lower.", "The gap of these bands, 1.25 eV, is well under HSE06's, 3.35, so their edges may be other states than the real ones, or have other shapes.", "The remaining notes are on the crystal's structure and ground state.", "The ground state's moments on protactinium are the spins alone, without the orbital moments that spin–orbit coupling brings. The real moments on protactinium, and their order, may be quite different, or they may vanish.", "The magnetic order is undecided, since the lowest states are too close to rank with confidence.", "The gap depends on the order: in r²SCAN+rVV10 and on the same k-points, another state, with opposed spins and no net moment, has a gap that is 0.06 eV wider."], "on_the_method": {"known_error": "We have no test on magnets or on bands as narrow as its electrons' and holes', whose masses depend strongly on the functional, and whose real carriers often hop as small polarons."}}, "run_times": {"this_property": ["r²SCAN+rVV10 single point with band energies, 5 runs (9 atoms, 252 k-points, spin-polarised): from 15 s (bands at 2 k-points) to 56 s (bands at 305 k-points) on 16 vCPUs, summing to 2.3 min.", "BoltzTraP2, band interpolation and Boltzmann transport (9 atoms, 7 bands, 336 irreducible k-points): 6 s on 4 vCPUs (AMD EPYC).", "Together these used 38 vCPU-minutes."]}}